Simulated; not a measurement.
{"formula": "Mn3Co8Si5", "space_group": "Pm-3m", "property": "Raman spectrum", "method": {"name": "harmonic modes at Γ, from force constants by displacements in r²SCAN", "program": "The DFT code, with our own scripts for the modes and their symmetries", "known_error": "In our tests on 8 metals, half of 23 measured Raman lines were met within 2.1%, but three were 13 to 15% off."}, "notes": ["The lines' areas aren't calculated.", "Scattering by magnons is left out.", "The k-points can move a metal's low modes far: in our tests a denser mesh raised one by half in one metal, and made a large imaginary one real in another.", "The remaining notes are on the crystal's structure and ground state.", "r²SCAN puts the magnetic metals Cr, Fe and Co too low in energy beside many of their compounds, so one that has been made can seem unstable, most of all where that element is among its competing phases.", "r²SCAN can give a metal moments that are too large, or that the real one lacks, and can choose the wrong order."], "caution": "Some of these results are doubtful; see the notes after them.", "values": {"lines_allowed_by_symmetry": 4, "strongest_line_cm-1": null, "strongest_line_percent_of_area": null, "strongest_line_efficiency_1e-9_per_cm_per_sr": null, "total_efficiency_1e-9_per_cm_per_sr": null, "lines": [{"frequency_cm-1": 195, "symmetry": "T2g", "kinetic_energy_and_motion": "Co 100%"}, {"frequency_cm-1": 273, "symmetry": "Eg", "kinetic_energy_and_motion": "Co 100%"}, {"frequency_cm-1": 274, "symmetry": "A1g", "kinetic_energy_and_motion": "Co 100%"}, {"frequency_cm-1": 275, "symmetry": "T2g", "kinetic_energy_and_motion": "Co 100%"}], "optical_modes_by_where_symmetry_allows_them": {"Raman": "A1g + Eg + 2T2g", "infrared": "7T1u", "neither Raman nor infrared": "A2u + Eu + T1g + 3T2u"}}, "structure": {"cell": {"a": 5.571}, "sites": [["Mn", "3c", 0, 0.5, 0.5], ["Co", "8g", 0.2446, 0.2446, 0.2446], ["Si", "1a", 0, 0, 0], ["Si", "1b", 0.5, 0.5, 0.5], ["Si", "3d", 0.5, 0, 0]], "relaxed_in": "r²SCAN", "starting_structure": "a calculated one, made by putting other elements into a structure from the Materials Project or the Crystallography Open Database and relaxing it with the learned potential PET-OMat"}, "ground_state": {"method": "r²SCAN", "program": "dft", "energy_above_hull_meV_per_atom": 5, "magnetic_order": "ferromagnetic"}, "notes_on_the_results": {"notes": ["In r²SCAN the crystal has no gap, so any laser would be in resonance.", "A separate calculation of its harmonic spectrum, by frozen waves, found no imaginary mode at its own wavevectors."]}, "run_times": {"this_property": ["r²SCAN finite-difference Γ-point phonons with their ground state (16 atoms, 500 k-points, spin-polarised): 12 min on 16 vCPUs (Intel Xeon)."]}}